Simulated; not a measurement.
{"formula": "Rb2Ni2TeO6", "space_group": "C2/m", "property": "lattice thermal conductivity", "of": {"temperature_K": 600}, "method": {"name": "the phonons' Boltzmann equation with three-phonon, four-phonon and isotope scattering but none by spins, and wave-like tunnelling between branches, on forces from r²SCAN+U", "program": "The DFT code, phono3py 4.13 and FourPhonon 1.3, with our own scripts for the force constants", "known_error": "In our test of r²SCAN near 300 K on 7 crystals with such strongly damped phonons, it was typically a factor of 1.4 from the measured value, and mostly too low. None of those was a metal or a magnet, or held hydrogen."}, "notes": ["The crystal is taken as perfectly ordered, and any mixing of its elements on one kind of site, as in a solid solution, would usually lower the conductivity, and greatly if their masses differ widely.", "The conductivity is a mean over directions, for the perfect lattice as it is at 0 K, whether or not that survives to this temperature.", "The force constants were fitted to the forces in 64 randomly displaced supercells, with Born charges found by perturbation theory with PBEsol+U, on the crystal as relaxed in that, with a U of 6.2 eV on Ni.", "The forces are those of the antiferromagnetic state that was calculated, at 0 K. Heat that the spins carry is left out, and so is their scattering of phonons. That scattering would lower the lattice's part, above all where the spins are disordered. In our test at 300 K, MnF₂, MnO and MnTe, and NiO and Fe₂O₃ with a U, came out at 0.7 to 1.4 times their measured conductivities, but Cr₂O₃ at 3.4 times.", "The strongest bonds set the cubic forces' share, which says little of a loosely held atom.", "The carriers' medians are weighted by the heat that each mode carries, and that of the free path needn't be the product of the other two. These medians follow whichever modes still carry the heat, so more scattering can raise them.", "Branches are counted from the lowest at each wavevector.", "The phonons' mesh has 770 wavevectors, and a listed mode's share of the heat is that of all its equivalent wavevectors together. The modes nearest Γ also stand for the longer waves that the mesh misses, so their shares, and those of the lowest frequencies, depend on the mesh. The four-phonon rates are sampled at random, so the lifetime and share of a mode that is scattered mostly that way can be far off.", "Tunnelling between branches is in the conductivity, and is left out of the shares of the heat and of the medians.", "The heat capacity and the diffusivity too are the vibrations' alone.", "Wavevectors q are in the reciprocal axes of the conventional cell. After ≡ comes the shortest equivalent one.", "The values leave out spin–orbit coupling.", "The remaining notes are on the crystal's structure and ground state.", "In our tests on oxides of divalent Mn or Ni, the gap in r²SCAN with a U was mostly too narrow, by up to 1.8 eV.", "r²SCAN+U can choose the wrong magnetic order, or give one to a crystal that really has none."], "caution": "Some of these results are doubtful; see the notes after them.", "structure": {"cell": {"a": 5.337, "b": 9.223, "c": 6.821, "beta": 108.46}, "sites": [["Rb", "4g", 0, 0.171, 0], ["Ni", "4h", 0, 0.3336, 0.5], ["Te", "2c", 0, 0, 0.5], ["O", "4i", 0.2469, 0, 0.3416], ["O", "8j", 0.218, 0.1553, 0.6627]], "relaxed_in": "r²SCAN+U (U = 2.4 eV on Ni)", "starting_structure": "a calculated one from the Alexandria database"}, "values": {"conductivity_W_per_m_K": 1.8, "conductivity_by_axis_W_per_m_K": {"a": 2.1, "b": 2.1, "c": 1.3}, "principal_conductivities_W_per_m_K": [1.2, 2.1, 2.1], "isotopically_pure_conductivity_W_per_m_K": 1.8, "conductivity_in_100_nm_grains_W_per_m_K": 1.6, "conductivity_by_axis_within_one_100_nm_grain_W_per_m_K": {"a": 1.9, "b": 1.9, "c": 1.1}, "frequency_below_which_heat_is_carried_in_100_nm_grains_cm-1": {"50%": 94, "90%": 246}, "percent_of_heat_by_the_lowest_three_branches_in_100_nm_grains": 46, "lattice_thermal_diffusivity_mm2_per_s": 0.67, "isochoric_heat_capacity_MJ_per_m3_K": 2.69, "heat_carriers": {"median_free_path_nm": 4.0, "median_speed_km_per_s": 2.6, "median_lifetime_ps": 1.3, "percent_of_heat_capacity_that_carries_half_the_heat": 1.4}, "frequency_below_which_heat_is_carried_cm-1": {"50%": 76, "90%": 222}, "percent_of_heat_by_frequency_cm-1": {"0 to 50": 41, "50 to 100": 18, "100 to 150": 16, "150 to 200": 10, "200 to 250": 6, "250 to 300": 2, "300 to 350": 1, "350 to 400": 1, "over 400": 5}, "percent_of_heat_by_branch": {"1": 18, "2": 18, "3": 18, "4": 5, "5": 6, "6": 9, "7 to 33": 26}, "modes_that_carry_the_most_heat": [{"branch": 1, "at": "q = (1/11, 0, 0)", "equivalent_wavevectors": 2, "frequency_cm-1": 15, "speed_km_per_s": 3.8, "lifetime_ps": 44, "percent_of_heat": 4.5}, {"branch": 3, "at": "q = (0, 1/5, 0)", "equivalent_wavevectors": 2, "frequency_cm-1": 44, "speed_km_per_s": 5.6, "lifetime_ps": 11, "percent_of_heat": 3.2}, {"branch": 3, "at": "q = (0, 0, 1/7)", "equivalent_wavevectors": 2, "frequency_cm-1": 39, "speed_km_per_s": 5.2, "lifetime_ps": 12, "percent_of_heat": 2.9}, {"branch": 3, "at": "q = (1/11, 0, 0)", "equivalent_wavevectors": 2, "frequency_cm-1": 32, "speed_km_per_s": 5.2, "lifetime_ps": 14, "percent_of_heat": 2.6}, {"branch": 2, "at": "q = (0, 1/5, 1/7)", "equivalent_wavevectors": 4, "frequency_cm-1": 37, "speed_km_per_s": 3.5, "lifetime_ps": 10, "percent_of_heat": 1.8}, {"branch": 3, "at": "q = (1/11, 0, −1/7)", "equivalent_wavevectors": 2, "frequency_cm-1": 38, "speed_km_per_s": 4.8, "lifetime_ps": 7.8, "percent_of_heat": 1.5}, {"branch": 2, "at": "q = (1/11, 0, 0)", "equivalent_wavevectors": 2, "frequency_cm-1": 20, "speed_km_per_s": 3.1, "lifetime_ps": 21, "percent_of_heat": 1.4}, {"branch": 1, "at": "q = (0, 1/5, 1/7)", "equivalent_wavevectors": 4, "frequency_cm-1": 25, "speed_km_per_s": 2.7, "lifetime_ps": 13, "percent_of_heat": 1.4}], "heat_capacity_weighted_anharmonic_linewidth_percent_of_frequency": 5.4, "cubic_forces_at_classical_thermal_displacements_percent_of_harmonic": 21, "four_phonon_percent_of_heat_carrying_phonons_scattering": 18, "tunnelling_percent_of_conductivity": 19}, "ground_state": {"method": "r²SCAN+U", "program": "dft", "energy_above_hull_meV_per_atom": 0, "magnetic_order": "antiferromagnetic"}, "notes_on_the_results": {"notes": ["The direction of the lowest principal value lies along the normal to a and b.", "The conductivity would be 20% higher without four-phonon scattering, and unchanged in the relaxation-time approximation.", "Our own correction for the longest sound waves, which phono3py's mesh samples poorly, gives 10% of the conductivity.", "The grains' walls are taken to scatter every phonon. The conductivity in grains includes 0.35 W/(m K) of tunnelling, which was calculated again with the walls' scattering added to the modes' widths. The values by axis within one grain include tunnelling.", "Tunnelling isn't calculated again for the mean values without four-phonon scattering and with one isotope of each element, but is held at 0.35 W/(m K).", "By the fitted force constants, the lowest optical mode at Γ is 61 cm⁻¹, moving the atoms mostly along a, with 66% of its kinetic energy on Rb, 14% on Te and 13% on Ni; and the lowest mode of the waves that double the cell, at the zone-boundary point q = (1, 0, 0) ≡ (0, 1, 0), is 22 cm⁻¹, moving the atoms mostly along a, with 98% of its kinetic energy on Rb. Under 40 cm⁻¹ the fit can be off by tens of cm⁻¹, and can hide a weak instability. A mode can be low because its atoms are heavy, so these shares needn't show which atom is held most loosely.", "At 600 K its phonons are strongly damped. Heat then also shifts their frequencies, which is left out, and can change the value by a third or more.", "A separate calculation of its harmonic spectrum, by frozen waves, found no imaginary mode at its own wavevectors."]}, "run_times": {"this_property": ["Drawing of randomly displaced supercells: 2 s on 4 vCPUs (Intel Xeon).", "r²SCAN+U single point, 68 runs (spin-polarised): from 12 s (66 atoms, 4 k-points) to 3.1 min (110 atoms, 2×2×2 k-mesh) on 16 vCPUs, summing to 53 min.", "PBEsol+U single point (22 atoms, 30 k-points, spin-polarised): 27 s on 4 vCPUs (Intel Xeon).", "PBEsol+U single point (22 atoms, 128 k-points, spin-polarised): 19 s on 16 vCPUs (Intel Xeon).", "PBEsol+U relaxation (22 atoms, 30 k-points, spin-polarised, 6 steps): 13 s on 16 vCPUs (Intel Xeon).", "PBEsol+U single point with band energies, 2 runs (22 atoms, 128 k-points, spin-polarised): 23 s (bands at 30 k-points) and 43 s (bands at 90 k-points) on 16 vCPUs (Intel Xeon).", "PBEsol+U DFPT permittivity and Born charges with their ground state (22 atoms, 54 k-points, further k-points of its own for the field's response, spin-polarised): 71 s on 16 vCPUs (Intel Xeon).", "phono3py and FourPhonon, phonon Boltzmann transport with three-phonon scattering and randomly sampled four-phonon processes, after a fit of force constants to given forces (11 atoms, 770 three-phonon q-points): 6.2 min on 16 vCPUs (AMD EPYC).", "Together these used 17 vCPU-hours."]}}